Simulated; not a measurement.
{"formula": "MgZn7O8", "space_group": "P3m1", "property": "electronic permittivity and Born charges", "method": {"name": "HSE06 perturbation theory, with the ions held, on the structure from r²SCAN", "program": "dft", "known_error": "In our tests of HSE06 on 19 crystals without moments, the electronic permittivity was typically 2% from the measured one, and at worst 35% too low."}, "notes": ["Those differ slightly, which adds to the error of any difference between the runs, and can by itself fail a check.", "The indices and the reflectance, at normal incidence, hold well below the gap and above the vibrations, and the polarisability is by Clausius and Mossotti's relation. A single permittivity is a mean over directions, and the single index and the reflectance follow from the mean electronic permittivity. The principal indices are listed lowest first, and the birefringence is their spread.", "Tensors have x along a and y in the plane of a and b, and a Born tensor is that of the atom at its site's listed position, with a row for each direction of the field. An element's sites are numbered in the structure's order.", "The structure's stability wasn't tested in HSE06.", "The remaining notes are on the crystal's structure and ground state.", "The gap of an oxide of Zn, Cd, In or tetravalent Sn in r²SCAN is often half the real one."], "caution": "Some of these results are doubtful; see the notes after them.", "structure": {"cell": {"a": 6.478, "c": 5.199}, "sites": [["Mg", "1a", 0, 0, 0], ["Zn", "1b", "1/3", "2/3", 0.4987], ["Zn", "3d", 0.5007, 0.4993, 0.998], ["Zn", "3d", 0.8332, 0.1668, 0.5005], ["O", "1a", 0, 0, 0.3792], ["O", "1b", "1/3", "2/3", 0.8799], ["O", "3d", 0.5001, 0.4999, 0.3796], ["O", "3d", 0.8342, 0.1658, 0.8809]], "relaxed_in": "r²SCAN", "starting_structure": "a calculated one from the Materials Project"}, "values": {"electronic_permittivity": 3.61, "refractive_index": 1.9, "principal_refractive_indices": [1.897, 1.897, 1.905], "birefringence": 0.008, "reflectance_below_the_gap": 0.096, "electronic_polarisability_Å3_per_formula_unit": 21.0, "electronic_permittivity_tensor": [[3.6, 0, 0], [0, 3.6, 0], [0, 0, 3.63]], "born_charges_e": [{"site": "Mg", "mean": 1.93, "tensor": [[1.91, 0, 0], [0, 1.91, 0], [0, 0, 1.96]]}, {"site": "Zn1", "mean": 2.09, "tensor": [[2.08, 0, 0], [0, 2.08, 0], [0, 0, 2.11]]}, {"site": "Zn2", "mean": 2.06, "tensor": [[2.07, -0.07, -0.02], [-0.07, 1.98, 0.01], [-0.02, 0.01, 2.14]]}, {"site": "Zn3", "mean": 2.06, "tensor": [[2.07, -0.01, -0.06], [-0.01, 2.06, 0.03], [0.08, -0.05, 2.05]]}, {"site": "O1", "mean": -2.05, "tensor": [[-2.16, 0, 0], [0, -2.16, 0], [0, 0, -1.83]]}, {"site": "O2", "mean": -2.1, "tensor": [[-2.1, 0, 0], [0, -2.1, 0], [0, 0, -2.11]]}, {"site": "O3", "mean": -2.08, "tensor": [[-2.08, 0.02, 0], [0.02, -2.06, 0], [0.01, 0, -2.12]]}, {"site": "O4", "mean": -2.0, "tensor": [[-1.86, -0.14, 0.08], [-0.14, -2.02, -0.05], [0.06, -0.04, -2.11]]}]}, "ground_state": {"method": "r²SCAN", "program": "dft", "energy_above_hull_meV_per_atom": 12, "magnetic_order": "none"}, "notes_on_the_results": {"notes": ["The field's k-mesh was a little too coarse. So HSE06's response is corrected by two thirds of the change that r²SCAN shows from that mesh to a converged one, since HSE06's electronic permittivity changed by about that share in our tests. Uncorrected, the mean electronic permittivity is 3.56."]}, "run_times": {"this_property": ["HSE06 single point (16 atoms, 36 k-points): 24 s on 16 vCPUs (AMD EPYC).", "HSE06 DFPT permittivity and Born charges with their ground state (16 atoms, 36 k-points): 6.2 min on 16 vCPUs (AMD EPYC).", "r²SCAN DFPT permittivity and Born charges with their ground state (16 atoms, 36 k-points): 39 s on 16 vCPUs (AMD EPYC).", "r²SCAN DFPT permittivity and Born charges with their ground state (16 atoms, 150 k-points, further k-points of its own for the field's response): 2.7 min on 4 vCPUs (Intel Xeon 6975P-C).", "Together these used 2.1 vCPU-hours."]}}